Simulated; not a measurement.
{"formula": "Fr3IrH6", "space_group": "Fm-3m", "property": "electric field gradients and quadrupole couplings", "method": {"name": "r²SCAN", "program": "dft", "known_error": "In our tests on 74 crystals, 83 quadrupole couplings of various elements lay typically 10% from the measured ones, and within 25% four times in five, though small ones can be far off."}, "notes": ["The gradients are for atoms at rest. Vzz is the tensor's principal value of largest size. A coupling is the size of eQVzz/h, for the isotope's tabulated quadrupole moment Q (Stone, IAEA, INDC(NDS)-0833, 2021). A site's number counts its element's sites in the structure's order.", "Spin–orbit coupling is left out, which can move the gradients at and beside Ir. In our tests it moved some heavy elements' by next to nothing, and Bi's in Bi₂Se₃ by over half.", "Our tests had no ²H.", "The remaining notes are on the crystal's structure and ground state.", "Nearly all the compounds of Fr from which the hull is built are copies of like elements' compounds, so a missing competing phase is likelier than usual.", "The gap in r²SCAN is typically 20 to 30% too narrow, by our tests.", "With spin–orbit coupling a gap in r²SCAN is usually too narrow, so it needn't be nearer the real one than the gap without."], "values": {"sites": {"Fr1": {"Vzz_1e21_V_per_m2": 0.0}, "Fr2": {"Vzz_1e21_V_per_m2": 0.0}, "Ir": {"Vzz_1e21_V_per_m2": 0.0}, "H": {"Vzz_1e21_V_per_m2": 1.31, "asymmetry": 0.0, "Vzz_axis": "along ⟨100⟩ (towards a neighbouring Ir)", "isotope": "2H", "quadrupole_coupling_size_MHz": 0.091, "highest_NQR_line_MHz": 0.068}}}, "structure": {"cell": {"a": 9.285}, "sites": [["Fr", "4a", 0, 0, 0], ["Fr", "8c", 0.25, 0.25, 0.25], ["Ir", "4b", 0.5, 0.5, 0.5], ["H", "24e", 0.319, 0, 0]], "relaxed_in": "r²SCAN", "starting_structure": "a guess, made by putting other elements into another crystal's structure, with its cell estimated from like compounds, by learned potentials and a fit to DFT's volumes"}, "ground_state": {"method": "r²SCAN", "program": "dft", "energy_above_hull_meV_per_atom": 0, "magnetic_order": "none"}, "notes_on_the_results": {"notes": ["Among the atoms of H, Vzz lies along 3 different directions."]}, "run_times": {"this_property": ["r²SCAN single point with electric field gradients (10 atoms, 6×6×6 k-mesh): 7 s on 4 vCPUs (Intel Xeon)."]}}